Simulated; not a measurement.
{"formula": "KF", "space_group": "Fm-3m", "property": "a first look at the mean thermal expansion and, from orthorhombic up, each axis's", "method": {"name": "quasi-harmonic phonons in a learned potential, starting from the crystal as relaxed in r²SCAN", "program": "the learned potential PET-OMat", "settings": {"potential": "PET-OMat"}, "run_in": "PET-OMat", "by_quantity": ["bulk modulus: PET-OMat, Reuss's bound at 300 K, on a structure that the potential relaxed and DFT didn't", "Grüneisen parameter, linear thermal expansion: PET-OMat, quasi-harmonic to first order, on a structure that the potential relaxed and DFT didn't, at 300 K", "heat capacity: PET-OMat, quasi-harmonic to first order, at constant pressure, on a structure that the potential relaxed and DFT didn't, at 300 K"], "in_general": "The potential, not DFT, relaxes the crystal, whose phonons are calculated with it pulled and pushed. Grüneisen's relation gives the expansion, at the volume of 0 K. A potential's phonons can change erratically with strain. Which axis expands most is often wrong. The potential gives the forces and stresses. Our own scripts relax the crystal and take its compliance and force constants by finite differences, phonopy interpolates those, and the scripts sum over the modes.", "caveats": ["This first-order formula was chosen here over the full quasi-harmonic one because it matched measured expansions better, and this crystal may have been among those compared."]}, "notes": ["Thermal expansion, quasi-harmonic to first order, in the learned potential PET-OMat, which learned PBE. The potential itself relaxed the crystal, to 19.91 Å³ per atom, and every value here is for that structure, which DFT didn't relax. The phonons are on a dense mesh, with the crystal pulled and pushed a little. It leaves out electrons, spins, defects, melting and other changes of phase, and any anharmonicity beyond the modes' shift with strain."], "structure": {"cell": {"a": 5.318}, "sites": [["K", "4a", 0, 0, 0], ["F", "4b", 0.5, 0.5, 0.5]], "relaxed_in": "r²SCAN", "starting_structure": "a measured one from the Crystallography Open Database"}, "values": {"mean_linear_thermal_expansion_at_300_K_by_a_learned_potential_in_10⁻⁶/K": 39.0, "mean_linear_thermal_expansion_from_300_to_1000_K_by_a_learned_potential_in_10⁻⁶/K": null, "mean_Grüneisen_parameter_at_300_K_by_a_learned_potential": 1.66, "thermal_pressure_coefficient_at_300_K_by_a_learned_potential_in_MPa/K": 3.26, "Reuss_bulk_modulus_at_300_K_by_a_learned_potential_in_GPa": "25.2 (and 29.3 at 0 K without vibrations)", "heat_capacity_at_constant_pressure_at_300_K_by_a_learned_potential_in_J/(K·mol_of_atoms)": 25.2, "thermal_expansion_along_a_at_300_K_by_a_learned_potential_in_10⁻⁶/K": 39.0, "thermal_expansion_along_b_at_300_K_by_a_learned_potential_in_10⁻⁶/K": 39.0, "thermal_expansion_along_c_at_300_K_by_a_learned_potential_in_10⁻⁶/K": 39.0}, "notes_on_the_results": {"notes": ["At 300 K the mean linear coefficient is 39.0 × 10⁻⁶/K. The mean coefficient is 27.2 at 100 K, 36.7 at 200 K, 39.9 at 400 K and 40.3 at 500 K. By 700 K its mean length has changed by over 1.7%, beyond which this first-order theory isn't trusted. At face value, and if the crystal stays solid, it gives an average of 40.4 from 300 to 1000 K, which isn't counted as a result. The modes and the stiffness are kept as at 0 K, so a real crystal's coefficient usually rises further when hot.", "At 300 K the coefficient is the mean Grüneisen parameter, 1.66, times the heat capacity, 1.96 J/(K cm³), over three times the bulk modulus, 27.8 GPa by Reuss's bound, all at the volume that zero-point motion gives at 0 K. The first two multiply to the thermal pressure coefficient, by which the pressure rises at fixed volume: 3.26 MPa/K.", "The lowest third of the modes, at 96 cm⁻¹ on average and with 82% of their kinetic energy on K, have a Grüneisen parameter of 1.18, and add 9.5 × 10⁻⁶/K to the mean coefficient. For the middle third (155 cm⁻¹, 54% on F) those are 1.90 and 14.9, and for the highest (201 cm⁻¹, 78% on F) 1.94 and 14.7.", "Zero-point motion changes the static crystal's volume by +1.37%, and warming to 300 K by a further +2.52%. That takes the bulk modulus from the static crystal's 29.3 GPa to 25.2. The heat capacity at 300 K is 23.8 J/(K·mol of atoms) at constant volume, and 25.2 at constant pressure."]}, "run_times": {"this_calculation": ["The learned potential PET-OMat, relaxation (2 atoms): 8 s on 4 vCPUs (AMD EPYC).", "The learned potential PET-OMat, relaxation, and quasi-harmonic phonons in supercells (2-atom unit cell): 25 s on 4 vCPUs (AMD EPYC).", "Together these used 2.2 vCPU-minutes."]}}